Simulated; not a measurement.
{"formula": "YMn3(BO3)4", "space_group": "R3", "property": "magnetic ground state among collinear orders", "method": {"name": "r²SCAN+U (U = 1.7 eV on Mn)", "program": "dft", "known_error": "On oxides and halides with a U in our tests, it told rightly whether a magnet has a net moment or is an antiferromagnet in 158 of 184, missed measured ordered moments by 0.3 μB on average, and gave an order to 10 of 11 that really have none. Its competing phases and elements may have used one too. Put on one zero, their energies agreed within 0.13 meV per atom in nine of ten, but about one magnetic run in fifty ended in another state."}, "notes": ["The moments are spins alone, and a site's is that within a sphere whose radius is about 0.4 of its atom's shortest bond.", "A label such as O1 counts that element's sites, in the structure's order.", "In our tests on oxides, the gap in r²SCAN with a U missed measured ones by 0.5 eV on average, and was about as often too wide as too narrow.", "With a U, an order of the d orbitals can distort a crystal far more than it really does."], "caution": "Some of these results are doubtful; see the notes after them.", "values": {"magnetic_order": "ferromagnetic", "kind_of_order_is_decided_in_this_method": true, "net_moment_μB_per_formula_unit": 12.0, "magnetisation_T": 0.71, "site_moments_μB": {"Mn": 3.39, "O1": 0.04}, "list_of_orders": [{"order": "parallel spins", "energy_meV_per_magnetic_atom": 0}, {"order": "spins opposed in none of the Mn–Mn pairs at 3.19 Å, 2/3 at 4.39 Å and 2/3 at 4.77 Å", "energy_meV_per_magnetic_atom": 3.7}, {"order": "spins opposed in 1/6 of the Mn–Mn pairs at 3.19 Å, 1/6 at 4.39 Å and 1/3 at 4.77 Å", "energy_meV_per_magnetic_atom": 6.9}, {"order": "spins opposed in 1/3 of the Mn–Mn pairs at 3.19 Å, 1/3 at 4.39 Å and none at 4.77 Å", "energy_meV_per_magnetic_atom": 11.7}, {"order": "spins opposed in all of the Mn–Mn pairs at 3.19 Å, 1/3 at 4.39 Å and 2/3 at 4.77 Å", "energy_meV_per_magnetic_atom": 29}]}, "structure": {"cell": {"a": 9.433, "c": 7.718}, "sites": [["Y", "3a", 0, 0, 0], ["Mn", "9b", 0.0015, 0.552, 0.0212], ["B", "3a", 0, 0, 0.521], ["B", "9b", 0.1184, 0.337, 0.8593], ["O", "9b", 0.0177, 0.1956, 0.1882], ["O", "9b", 0.0223, 0.602, 0.5684], ["O", "9b", 0.1402, 0.4508, 0.4869], ["O", "9b", 0.1465, 0.1452, 0.5224]], "relaxed_in": "r²SCAN+U (U = 1.7 eV on Mn)", "starting_structure": "a guess, made by putting other elements into a known structure and scaling its cell"}, "ground_state": {"method": "r²SCAN+U", "program": "dft", "energy_above_hull_meV_per_atom": 28}, "notes_on_the_results": {"notes": ["By their coarse meshes of k-points, the list's energies can be several meV off.", "The crystal's relaxation began in space group R32 with 20 atoms in the primitive cell, and didn't keep that symmetry.", "This is the lowest state found from 11 collinear starts. The list's distances and energies, per Mn, are from rougher runs with fewer k-points, on the structure relaxed from parallel spins. With the full k-points, and relaxed only where that promised a gain, the best other state lies 3.7 meV per Mn higher. The list leaves out further states, from +12.0 up.", "The electrons with a U may settle in several states, and this is the lowest that a search found in this cell. The orbitals with a U have less symmetry than the starting structure, and the atoms were free to follow."]}}